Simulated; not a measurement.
{"formula": "Y2ZnMnO6", "space_group": "P2_1/c", "property": "effective masses", "method": {"name": "r²SCAN+U without spin–orbit coupling or phonons, as the bare bands' conductivity masses, averaged over each edge's carriers at 300 K", "program": "The DFT code and BoltzTraP2 26.3.1"}, "notes": ["A carrier's mass is the harmonic mean over directions.", "The distance to the next band is the least at one k-point, among the states within 0.1 eV of the edge.", "A density-of-states mass is that of one band with both spins which would hold as many carriers.", "The moments are held in their order, which a real crystal may have lost at 300 K. Another order, even of nearly the same energy, can halve or double a heavy mass.", "These masses can depend strongly on the U, and with the same U two codes differed by a quarter in one of our tests. Real carriers in such a crystal may hop as small polarons, which are left out.", "Coordinates of k are in the reciprocal axes of the conventional cell.", "The remaining notes are on the crystal's structure and ground state.", "In our tests on oxides, the gap in r²SCAN with a U missed measured ones by 0.5 eV on average, and was about as often too wide as too narrow.", "r²SCAN+U can choose the wrong magnetic order, or give one to a crystal that really has none."], "caution": "Some of these results are doubtful; see the notes after them.", "values": {"electron_mass_mₑ": 2.1, "electron_masses_by_direction_mₑ": {"along b": 1.6, "at 4° from the normal to the ab plane": 2.0, "at 4° from a": 2.8}, "electron_density_of_states_mass_mₑ": 2.1, "effective_density_of_conduction_states_at_300_K_per_cm3": 7.6e+19, "conduction_bottom_at": "zone-boundary point k = (0.5, 0.5, −0.5)", "distance_to_the_next_conduction_band_of_its_spin_eV": 0.0, "distance_to_the_conduction_bottom_of_the_other_spin_eV": 0.95, "hole_mass_mₑ": 5.9, "hole_masses_by_direction_mₑ": {"along b": 5.1, "at 20° from the normal to the bc plane": 5.5, "along [10−1]": 7.8}, "hole_density_of_states_mass_mₑ": 6.3, "effective_density_of_valence_states_at_300_K_per_cm3": 4e+20, "valence_top_at": "zone-boundary point k = (0.5, 0, 0)", "distance_to_the_next_valence_band_of_its_spin_eV": 0.0, "distance_to_the_valence_top_of_the_other_spin_eV": 0.03}, "structure": {"cell": {"a": 5.246, "b": 5.579, "c": 9.141, "beta": 124.71}, "sites": [["Y", "4e", 0.2298, 0.0713, 0.7487], ["Zn", "2a", 0, 0, 0], ["Mn", "2d", 0.5, 0, 0.5], ["O", "4e", 0.1518, 0.184, 0.4478], ["O", "4e", 0.2627, 0.7095, 0.4416], ["O", "4e", 0.3685, 0.0381, 0.2599]], "relaxed_in": "r²SCAN+U (U = 1.7 eV on Mn)", "starting_structure": "a calculated one from the Alexandria database"}, "ground_state": {"method": "r²SCAN+U", "program": "dft", "energy_above_hull_meV_per_atom": 0, "magnetic_order": "ferromagnetic"}, "notes_on_the_results": {"notes": ["Two bands of one spin meet at the conduction bottom."], "on_the_method": {"known_error": "We have no test on magnets or on bands as narrow as its holes', whose masses depend strongly on the functional and the U, and whose real carriers often hop as small polarons."}}, "run_times": {"this_property": ["r²SCAN+U single point with band energies, 5 runs (20 atoms, 192 k-points, spin-polarised): from 28 s (bands at 77 k-points) to 61 s (bands at 320 k-points) on 16 vCPUs (AMD EPYC), summing to 3.9 min.", "BoltzTraP2, band interpolation and Boltzmann transport (20 atoms, 12 bands, 582 irreducible k-points): 11 s on 4 vCPUs (AMD EPYC).", "Together these used 63 vCPU-minutes."]}}